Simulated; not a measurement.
{"formula": "Sr2InGaS5", "space_group": "Cmc2_1", "property": "orbital make-up of the electronic states", "method": {"name": "r²SCAN, with Löwdin's projections of the states", "program": "our DFT code", "known_error": "In our tests on 61 crystals, our DFT code and VASP agreed within 0.05 eV on a centre and 1 point on a share nine times in ten, but another choice of orbitals often changes a share by 10 to 60% of itself, and typically moves a centre by 0.1 eV, or by 0.3 for an early metal's d and 0.7 for a metal's p."}, "notes": ["Our DFT code projects the states on free atoms' orbitals, made orthogonal by Löwdin's method, and our own script averages over energy, so counts and shares are approximate.", "A shell's centre is the mean energy of the middle 80% of its filled states, over all its element's atoms, and its marks are the means around their 10% and 90% points. Its count includes its share of the bonds, so a formally empty shell has one too.", "Energies are from the valence-band top, and states are counted down to −17 eV. A shell may have gaps between its marks, so its centre is a mean and needn't be a level. Weight in a distant band can pull a mark far out, and the centre too.", "The shares of the highest filled and the lowest empty state are means over any states that are degenerate with them. Those within 0.3 eV can differ, since a flatter band nearby can outweigh that state.", "The rest of the states lies in shells that aren't named, such as most elements' outer s, or in no orbital, as between the atoms. Most metals' empty p shells aren't projected on, so their neighbours' counts and shares take in part of that weight.", "The empty d shell of Sr is projected on for the shares, and not for the counts.", "The d shell of Sr is wide enough to take in part of the neighbours' states, so its weight in the filled states can be too high.", "These states are calculated without spin–orbit coupling, which would split In 5p.", "The remaining notes are on the crystal's structure and ground state.", "The gap in r²SCAN is typically 20 to 30% too narrow, by our tests."], "structure": {"cell": {"a": 3.868, "b": 18.013, "c": 12.096}, "sites": [["Sr", "4a", 0, 0.1134, 0], ["Sr", "4a", 0, 0.1227, 0.3698], ["In", "4a", 0, 0.2186, 0.6521], ["Ga", "4a", 0, 0.4399, 0.2379], ["S", "4a", 0, 0.0471, 0.6324], ["S", "4a", 0, 0.2854, 0.0081], ["S", "4a", 0, 0.3171, 0.2971], ["S", "4a", 0, 0.3557, 0.6814], ["S", "4a", 0, 0.4979, 0.4005]], "relaxed_in": "r²SCAN", "starting_structure": "a calculated one from the Alexandria database"}, "values": {"filled_shells": {"In 5s": {"electrons_per_atom": 0.9, "centre_eV": -5.6, "lower_mark_eV": -12.0, "upper_mark_eV": -3.6}, "In 5p": {"electrons_per_atom": 1.6, "centre_eV": null, "lower_mark_eV": null, "upper_mark_eV": -1.4}, "Ga 4s": {"electrons_per_atom": 1.0, "centre_eV": -7.19, "lower_mark_eV": -12.9, "upper_mark_eV": -4.3}, "Ga 4p": {"electrons_per_atom": 1.7, "centre_eV": null, "lower_mark_eV": null, "upper_mark_eV": -1.7}, "S 3p": {"electrons_per_atom": 5.0, "centre_eV": -1.64, "lower_mark_eV": -4.1, "upper_mark_eV": -0.4}}, "shares_within_0.3_eV_of_the_valence_band_top_percent": {"S 3p": 93, "Sr 4d": 4, "Ga 4p": 1, "the rest": 2}, "shares_within_0.3_eV_of_the_conduction_band_bottom_percent": {"Ga 4s": 23, "S 3p": 22, "In 5s": 20, "Ga 4p": 11, "Sr 4d": 7, "In 5p": 3, "the rest": 14}, "shares_of_the_highest_filled_state_percent": {"S 3p": 96, "Sr 4d": 3, "the rest": 2}, "shares_of_the_lowest_empty_state_percent": {"Ga 4s": 31, "S 3p": 21, "In 5s": 14, "Ga 4p": 13, "Sr 4d": 6, "In 5p": 2, "the rest": 14}}, "ground_state": {"method": "r²SCAN", "program": "our DFT code", "energy_above_hull_meV_per_atom": 20, "magnetic_order": "none"}, "notes_on_the_results": {"notes": ["Part of In 5p lies far down, among the s bands, which pull its lower mark down to −12.3 eV, and can pull its centre too, which comes out at −5.62 eV, so neither is given as a value.", "Part of Ga 4p lies far down, among the s bands, which pull its lower mark down to −12.3 eV, and can pull its centre too, which comes out at −5.90 eV, so neither is given as a value."]}, "run_times": {"this_property": ["Our DFT code, r²SCAN single point with density of states, 2 runs (18 atoms, 147 k-points, 1,125-point k-mesh for the density of states): 1.7 to 1.9 min each on 16 vCPUs (AMD EPYC).", "Of these, the runs added for the analysis of the shells (methods run: r²SCAN) used 30 vCPU-minutes.", "Of these, the runs added for the analysis of the band edges (methods run: r²SCAN) used 28 vCPU-minutes.", "A calculation may also rest on runs that weren't added for it."]}}